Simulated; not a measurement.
{"formula": "PbSe", "space_group": "Fm-3m", "property": "point defect", "of": {"defect": "Pb vacancy"}, "method": {"name": "r²SCAN+rVV10 supercell at one k-point, searched from several starting structures in PBEsol, corrected for its size, and set against HSE06's band edges", "program": "VASP 6.6.1, with our DFT code for the band edges and the permittivity, and pydefect 0.10.1 for the correction", "known_error": "This sort of defect wasn't checked systematically, but donors' levels deeper than 0.1 eV were 0.4 eV from measured ones on average, and anion vacancies' 0.6 eV; formation energies were 0.5 eV off for Schottky and Frenkel pairs, nearly all in halides, and a like calculation of neutral oxygen vacancies was 0.8 eV off."}, "notes": ["Charges from +2 to −2 were calculated, in a supercell of 54 atoms whose images lie 13.0 Å apart. There, at one mean-value k-point, away from Γ, VASP relaxed 20 defect structures with PBEsol, and then, with r²SCAN+rVV10, the best at each charge that the defect held. A relaxation stops, often at its first step in the second functional, once it is predicted to gain under 4 meV more in the first or 8 meV in the second, and that gain is counted. One that runs out of steps may have up to 50 meV left. The size correction (after Kumagai and Oba) uses a static permittivity of over 200.", "At a charge of 0 or above, the vacancy's holes can bond the anions around it in many ways. So further starting structures brought those anions together, or moved one towards the empty site. The most promising new structures, if any, were also relaxed in r²SCAN+rVV10, and count where it finds them clearly lower. A still lower one isn't ruled out.", "The remaining notes are on the crystal's structure and ground state.", "Without spin–orbit coupling, the gap in r²SCAN+rVV10 of a compound of Pb, Bi or Po can be far wider than the real one, as it is in PbTe and Bi₂Te₃.", "With spin–orbit coupling a gap in r²SCAN+rVV10 is usually too narrow, so it needn't be nearer the real one than the gap without."], "caution": "Some of these results are doubtful; see the notes after them.", "structure": {"cell": {"a": 6.14}, "sites": [["Pb", "4a", 0, 0, 0], ["Se", "4b", 0.5, 0.5, 0.5]], "relaxed_in": "r²SCAN+rVV10", "starting_structure": "a calculated one from the Materials Project"}, "values": {"host_band_gap_eV": 0.72, "stable_charges": [0, -1, -2], "transition_levels": [{"charges": "0/-1", "above_valence_band_eV": 0.0, "below_conduction_band_eV": 0.72, "kind": "shallow acceptor"}, {"charges": "-1/-2", "above_valence_band_eV": 0.0, "below_conduction_band_eV": 0.72, "kind": "shallow acceptor"}], "formation_energy_with_fermi_level_at_valence_band_top_eV": {"0": 0.62, "-1": 0.62, "-2": 0.62}, "formation_energy_with_fermi_level_in_mid_gap_eV": -0.1, "growth_for_these_energies": {"favours_the_defect": "most", "chemical_potentials_from_elements_at_0_K_eV": {"Pb": -1.34}, "in_equilibrium_with": ["elemental Se"]}, "opposite_growth": {"chemical_potentials_from_elements_at_0_K_eV": {"Pb": 0.0}, "in_equilibrium_with": ["elemental Pb"], "adds_to_formation_energy_eV": 1.34}}, "ground_state": {"method": "r²SCAN+rVV10", "program": "our DFT code", "energy_above_hull_meV_per_atom": 0, "magnetic_order": "none"}, "notes_on_the_results": {"notes": ["Aligned by the mean electrostatic potential, HSE06's valence-band top lies 0.11 eV below r²SCAN+rVV10's, and its conduction-band bottom 0.04 eV above r²SCAN+rVV10's, whose gap is 0.57 eV with the supercell's settings. Spin–orbit coupling is left out, and may narrow that gap by up to about 1 eV. Unless it is said below, a deep level stays put while those edges move, so its depth changes by that edge's shift.", "The level (0/−1) is shallow: no deeper state of its hole was found by a search that began in PBEsol, and a hydrogen-like model with a calculated band mass of 0.15 free-electron masses binds it by under 0.01 eV. The level (−1/−2) is shallow: no deeper state of its hole was found by a search that began in PBEsol, and a hydrogen-like model with a calculated band mass of 0.15 free-electron masses binds it by under 0.01 eV.", "At a charge of −2, its 6 nearest Se (at first 3.07 Å away) move about 0.05 Å outwards.", "With the Fermi level at the valence-band top, the formation energy is 1.54 eV at a charge of +2 and 1.90 eV at +1. By these runs those charges are never stable, and in a larger cell the defect may not keep them.", "With the Fermi level less than 0.41 eV below the conduction-band bottom its energy is below zero, so it would form until it had pushed the Fermi level back.", "The remaining notes are on the crystal's structure and ground state.", "The crystal's relaxation began in space group Pnma with 8 atoms in the primitive cell, and ended within 0.03 Å of the higher symmetry of space group Fm-3m.", "An estimate puts this formula's other structure higher. It rests on a stored DFT result in our DFT code's r²SCAN+rVV10."]}, "run_times": {"this_property": ["Our DFT code, r²SCAN single point, 2 runs (2 atoms): 3 s (6×6×6 k-mesh) and 4 s (9×9×9 k-mesh) on 4 vCPUs (AMD EPYC).", "Our DFT code, r²SCAN single point with band energies, 3 runs (2 atoms, 7×7×7 k-mesh): from 3 s (bands at 73 k-points) to 4 s (bands at 4 k-points) on 4 vCPUs (AMD EPYC), summing to 10 s.", "Our DFT code, HSE06 single point (2 atoms, 6×6×6 k-mesh): 6 s on 16 vCPUs (AMD EPYC).", "Our DFT code, r²SCAN DFPT Γ-point phonons, permittivity and Born charges with their ground state (2 atoms, 9×9×9 k-mesh, further k-points of its own for the field's response): 20 s on 4 vCPUs (AMD EPYC).", "Our DFT code, r²SCAN DFPT Γ-point phonons with their ground state (2 atoms, 14×14×14 k-mesh): 7 s on 16 vCPUs (AMD EPYC).", "pydefect, finite-size charge corrections, 17 runs: 2 to 3 s each on 4 vCPUs, summing to 40 s.", "Its runs, timed or not, include those on the perfect crystal, and any on an element, but not those behind its hull of competing phases."]}}